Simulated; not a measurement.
{"step": "SiH2Cl* → SiH2* + Cl*", "face": "PtSi(011)", "about": "Part of a network of reactions for the thermal atomic layer deposition of PtSi on itself. The slab was cut from the crystal at rev-vdW-DF2's lattice (a = 5.657, b = 3.626, c = 5.967 Å), and is 8.2 Å thick, with its lowest 50% of atoms held and Si outermost. In rev-vdW-DF2 it had the lowest surface energy of 37 endings of 9 low-index faces that aren't polar, each in its smallest cell, at chemical potentials midway between those of the film's equilibria with its two neighbouring solids. In rev-vdW-DF2's tests of this slab with Cl, CO and an adatom, a finer k-mesh than the energies' moved an energy of adsorption by up to 0.02 eV (1.4%), and more held layers by 0.11 eV (9.7%), where the percentages are of those energies' mean size.", "method": "Plane-wave PAW DFT in our DFT code. rev-vdW-DF2 made the structures and vibrations, from starts that learned potentials proposed, and r²SCAN+rVV10, optB88-vdW and RPBE are single points on those structures. optB88-vdW is close kin to rev-vdW-DF2, so their agreement shows little, and RPBE has no dispersion, so it binds large fragments too weakly. A star marks what is adsorbed. Each fragment is alone in its cell on a clean face, where a film that grows is crowded and rough. Energies are electronic, with no zero-point energy unless they say so. The slab is Pt48Si48, with its lowest 48 atoms held, in a cell of 1.58 nm² by 25 Å, with a dipole correction. Its k-mesh is 2×2 shifted for structures and 2×2 shifted for energies, which are extrapolated from a Gaussian smearing of 0.2 eV. Each energy had a search for lower electronic states. rev-vdW-DF2's also tested for a magnet, and the other methods have spin only where it found one. Wavenumbers are with the slab held still, so by the reduced mass the stretch of a bond to one of its atoms is too low, by up to about half where that atom is much the lighter. Reactants and products are each at their lowest found, and apart, from runs that aren't among those timed here. Atoms count as bonded within 1.22 times the sum of their covalent radii plus 0.1 Å, and hollows of different stacking aren't told apart.", "search": "The learned potential PET-MAD began 18 scans and 40 guesses with the bonds half made, and refined the lowest, which it also tried at 24 other places. Another learned potential climbed from 32 copies of the lowest tops. A second search began from a low pose of SiH2Cl* that DFT had relaxed, and DFT also tried pulling that apart. DFT tried 2 of the lowest paths, and a lower one may exist. Moves between sites and conformers are taken to be faster than the step. One calculator jumped between all these structures, which is the likely cause of any warning on its trajectory's energy.", "known_errors": ["Against 15 barriers of small molecules on Ru, Rh, Ir and NiAl, derived from measurements (three are those of functionals that match molecular beams, one of them RPBE), the mean absolute error was 0.41 eV (46% of the mean size) in rev-vdW-DF2, 0.50 (55%) in r²SCAN+rVV10, 0.35 (39%) in optB88-vdW and 0.16 (18%) in RPBE. On average rev-vdW-DF2 put the 7 from the gas 0.56 eV (77%) too low, the 5 splittings on the surface 0.29 eV (31%) too low and the 3 recombinations 0.28 eV (22%) too high. In rev-vdW-DF2, 29 differences between them of over 0.2 eV (0.87 on average) were 58% off, and 86% had the right sign. So rev-vdW-DF2 missed our pass mark (0.2 eV and 25%, with differences under 50% off and 85% right in sign). RPBE met it. Trends between faces are barely tested. No measured case had a halogen, a precursor or a large ligand, or was on Mo or a silicide.", "A random 162 steps were searched again on PET-MAD alone, about three times as hard and from another seed. In rev-vdW-DF2 its top was over 0.1 eV lower (about 14% of a typical barrier) in 24, and that much higher in 11. Only 10 of the lower ones were converged saddles that lead to the products, and those were at most 0.5 eV lower.", "As a test of the program alone, VASP made r²SCAN+rVV10 single points on the same structures for 1099 steps of smaller fragments without spin. Its barriers differed from our DFT code's by a mean 0.004 eV (0.6% of their mean size), and by at most 0.03."], "outcome": "On the lowest proposed path DFT found no saddle, and its start relaxed straight to the products. The top is no stationary point: DFT relaxed it with its reacting coordinates held where PET-MAD's path was highest, and with springs on any other bond within the adsorbate that was about to part.", "reaction_energy_eV": {"rev-vdW-DF2": -0.34, "r²SCAN+rVV10": -0.46, "optB88-vdW": -0.27, "RPBE": -0.14, "range": "0.32 eV, 106% of their mean size (0.19 eV without RPBE)", "signs": "agree"}, "in_rev-vdW-DF2": {"apart": {"SiH2Cl*": "Si to 1 Si", "Cl*": "Cl to 1 Si", "SiH2*": "Si to 1 Pt and 1 Si"}, "along_the_path": {"top": {"eV_against_the_top_on_the_structures_mesh": 0.0, "parting_Si1–Cl4_Å": 2.35, "bonded": "Si to 1 Pt; Cl to 1 Si"}, "after": {"eV_against_the_top_on_the_structures_mesh": -0.62, "parting_Si1–Cl4_Å": 3.97, "bonded": "Si to 1 Pt and 1 Si; Cl to 1 Si"}}, "at_the_top": {"bonds_to_the_slab_Å": {"Si1–Pt(s)": [2.38], "Cl4–Si(s)": [2.29]}, "own_bonds_Å": {"Si1–H2": 1.5, "Si1–H3": 1.49, "Si1–Cl4": 2.35}, "bader_charge_e": 0.02, "bader_charges_e": {"Si1": 1.99, "H2": -0.64, "H3": -0.64, "Cl4": -0.7}, "work_function_eV": {"clean": 5.07, "with_it": 4.95}, "d_band_centre_of_the_bonded_atoms_when_clean_eV": -3.52, "largest_move_of_a_slab_atom_Å": 0.2, "wavenumbers_cm-1": "70 96 123 160 231 310 470 630 712 897 2112 2152", "structure_Å": "Si1 0.00 0.00 1.42; H2 -0.90 -0.05 2.61; H3 1.26 0.69 1.81; Cl4 0.81 -2.16 1.85; Pt(s) -0.90 0.28 -0.76; Si(s) 1.58 -2.87 -0.19"}}, "notes": ["Another path has a saddle in rev-vdW-DF2, at +0.36 eV from this top."], "run_times": ["a search for a fragment's poses with the learned potential PET-MAD (100 atoms): 149 s on 16 vCPUs (AMD EPYC).", "a search for a step's saddles with the learned potential PET-MAD, 2 runs (100 atoms): 825 to 912 s each on 16 vCPUs (AMD EPYC, Intel Xeon).", "rev-vdW-DF2 search for a saddle and its ends in our DFT code, with the learned potential PET-MAD choosing the steps, 3 runs (100 atoms): 1,391 to 4,022 s each on 16 vCPUs (Intel Xeon).", "rev-vdW-DF2 relaxation of a slab in our DFT code (96 atoms): 43 s on 16 vCPUs (AMD EPYC).", "rev-vdW-DF2 single point on a slab in our DFT code, with a search for lower electronic states, 3 runs (96 to 100 atoms): 25 to 783 s each on 16 vCPUs (AMD EPYC, Intel Xeon).", "r²SCAN+rVV10 single point on a slab in our DFT code, with a search for lower electronic states, 2 runs (96 to 100 atoms): 136 to 137 s each on 16 vCPUs (AMD EPYC).", "optB88-vdW single point on a slab in our DFT code, with a search for lower electronic states, 2 runs (96 to 100 atoms): 42 to 60 s each on 16 vCPUs (AMD EPYC, Intel Xeon).", "RPBE single point on a slab in our DFT code, with a search for lower electronic states, 2 runs (96 to 100 atoms): 25 to 46 s each on 16 vCPUs (AMD EPYC, Intel Xeon).", "searches for saddles and their ends with a learned potential, and not DFT (100 atoms): 15 s on one shared H100.", "rev-vdW-DF2 force constants of an adsorbate by finite differences in our DFT code (100 atoms): 1,349 s on 16 vCPUs (Intel Xeon)."]}